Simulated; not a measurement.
{"formula": "Zr2NiAl3", "space_group": "R-3m", "property": "Bader charges", "method": {"name": "r²SCAN, with Bader's analysis of the density", "program": "our DFT code", "known_error": "In our tests on over 100 crystals, our DFT code's and VASP's mean charges of an element differed by 0.01 e in the median, and by about 0.3 e at most, in perchlorates, where our DFT code's match a calculation with all the electrons."}, "notes": ["A Bader charge is not an oxidation state: in a salt it's usually smaller, and in an alloy it also counts how the atoms share the space.", "Our own script averages the atoms' charges, and gives any maximum of the density on a bond between two like atoms of a non-metal or metalloid to those atoms.", "Electrons between the atoms, as in an electride, count as an atom's unless the density has a maximum there."], "caution": "The crystal's structure or ground state is in some doubt; see the notes after the results.", "values": {"mean_charges_e": {"Zr": 1.11, "Ni": -1.99, "Al": -0.07}, "mean_basin_volumes_Å3": {"Zr": 16.4, "Ni": 21.0, "Al": 15.3}}, "structure": {"cell": {"a": 5.257, "c": 12.473}, "sites": [["Zr", "6c", 0, 0, 0.3734], ["Ni", "3a", 0, 0, 0], ["Al", "9d", 0.5, 0, 0.5]], "relaxed_in": "r²SCAN", "starting_structure": "a calculated one from the Materials Project"}, "ground_state": {"method": "r²SCAN", "program": "our DFT code", "energy_above_hull_meV_per_atom": 8, "magnetic_order": "antiferromagnetic"}, "notes_on_the_results": {"notes": ["The remaining notes are on the crystal's structure and ground state.", "DFT often gives a metal weak moments that the real one lacks, so this one's may not be real."]}, "run_times": {"this_property": ["Our DFT code, r²SCAN single point with Bader charges (12 atoms, 500 k-points, spin-polarised): 17 s on 16 vCPUs (AMD EPYC)."]}}